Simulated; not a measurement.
{"material": "amorphous Si₈₃Zr₁₇ oxynitride with 75% N", "family": "silicate glasses and oxynitrides", "design": {"base": "Si", "second": "Zr", "second_percent": 17, "third": null, "third_percent": 0, "fourth": null, "fourth_percent": 0, "nitrogen": 75}, "nominal_atomic_percent": {"N": 44.44, "O": 14.81, "Si": 33.81, "Zr": 6.93}, "method": "One cell of this glass, which learned potentials quenched from the melt and DFT then relaxed. One cell's values scatter about the glass's. Springs kept the hot anions from pairing. So fast a quench leaves more disorder than a real glass has, and the composition may really crystallise or unmix. VASP then calculated the cells in r²SCAN+rVV10 at one k-point, without spin. A cell counts as relaxed if no force is over 0.15 eV/Å. A learned potential proposes how the ions follow a strain or a field, and directions in which it slides are pinned. That can leave one cell's modulus a fifth too high. The moduli are Voigt's averages, an upper bound. Neighbours are counted within 1.32 times the cation's usual distance to its three nearest anions, and their means are over the cations. The mean bond length averages each kind of bond's median. The formation energy is from the elements' crystals and molecules, whose runs had their own cutoff and k-meshes, with no correction. The electrons' responses are plain r²SCAN's. The spectrum is of independent electrons on a finer mesh, with the empty bands raised by HSE06's shift. Tauc's line is fitted where α is 30,000 to 200,000 per cm, and no gap is given where it ends well below the cells' lowest transitions. The index is at 633 nm, from ε∞ in a finite field, with that spectrum's dispersion.", "check_against_measurements": {"summary": "Against measurements on dense films and bulk glasses of oxides and oxynitrides, this method's mean error, and its root-mean-square error in a change, were: density 1% low and 5% (45 cases); Young's modulus 18% low and 21% (29 cases); index 1% high and 3% (34 cases); dielectric constant κ 3% low and 37% (76 cases); Tauc gap 13% low and 23% (31 cases, and 1 with no value). Over amorphous materials of all sorts, they were 1% high and 2% for 50 bond lengths, and 1% high and 13% for 53 coordination numbers. No formation energy or thermal conductivity was compared.", "properties": {"density": {"bar": "met", "least_change_taken_as_resolved": "12%"}, "Young's modulus": {"bar": "missed, with an error in a change of 21% (23% among films), against a bar of 11% and 64% for predicting no change", "least_change_taken_as_resolved": "26%"}, "refractive index": {"bar": "missed, with an error in a change of 4.1% among films, against a bar of 3.5% and 19% for predicting no change", "least_change_taken_as_resolved": "7%"}, "dielectric constant κ": {"bar": "missed, with an error in a change of 37% (45% among films), against a bar of 15% and 90% for predicting no change", "least_change_taken_as_resolved": "45%"}, "Tauc gap": {"bar": "missed, with an error in a change of 23%, against a bar of 9% and 39% for predicting no change", "least_change_taken_as_resolved": "26%"}, "mean bond length": {"bar": "missed, with an error in a change of 2.7% among films, against a bar of 2% and 22% for predicting no change", "least_change_taken_as_resolved": "4%"}, "mean coordination number": {"bar": "missed, with an error in a change of 13% (15% among films), against a bar of 10% and 69% for predicting no change", "least_change_taken_as_resolved": "17%"}}}, "atoms_in_the_cell": {"N": 42, "O": 15, "Si": 32, "Zr": 7}, "density_g_per_cm3": 3.514, "youngs_modulus_gpa": 195.658, "mean_coordination": 4.436, "mean_bond_length_angstrom": 1.847, "formation_energy_ev_per_atom": -1.621, "static_dielectric_constant": 10.912, "refractive_index": 2.105, "tauc_gap_ev": 2.974, "bulk_modulus_gpa": 147.905, "shear_modulus_gpa": 76.457, "electronic_dielectric_constant": 4.243, "hse06_gap_between_levels_at_gamma_ev": 3.183, "failures": [], "structure_from_the_learned_potential": {"cubic_cell_side_angstrom": 10.389, "positions_angstrom": {"N": [[7.508, 8.396, 4.637], [4.727, 7.508, 3.63], [5.065, 7.953, 6.397], [8.932, 3.056, 9.627], [2.361, 8.374, 5.205], [3.374, 5.88, 8.736], [9.744, 8.156, 2.958], [9.854, 9.049, 5.486], [9.746, 0.752, 0.881], [2.69, 0.582, 7.796], [7.862, 4.506, 2.473], [5.819, 7.344, 9.137], [0.773, 7.388, 0.531], [0.39, 1.497, 8.754], [6.547, 6.094, 4.959], [1.16, 9.062, 8.438], [3.88, 5.189, 5.765], [7.713, 1.685, 5.404], [4.99, 4.665, 3.315], [7.663, 8.05, 7.371], [2.532, 6.428, 2.599], [6.861, 2.21, 7.987], [4.019, 2.213, 3.872], [0.208, 3.294, 1.376], [2.265, 3.321, 7.162], [9.331, 6.443, 5.49], [10.129, 6.53, 8.131], [9.88, 3.768, 6.701], [4.9, 6.032, 1.027], [0.171, 1.423, 6.055], [2.484, 9.017, 2.449], [1.692, 1.308, 2.665], [1.965, 0.673, 0.318], [6.424, 1.904, 2.677], [8.063, 7.104, 1.318], [8.126, 0.225, 9.445], [3.874, 3.019, 8.979], [9.267, 2.773, 3.804], [4.802, 1.581, 6.432], [1.403, 5.767, 6.019], [10.151, 5.616, 2.841], [5.717, 1.278, 10.264]], "O": [[2.499, 0.929, 5.155], [5.847, 9.959, 8.1], [6.322, 3.852, 9.991], [1.238, 4.218, 9.445], [8.519, 0.222, 3.276], [6.699, 9.745, 1.485], [7.649, 4.966, 8.157], [6.157, 3.697, 5.704], [4.429, 3.119, 1.283], [3.339, 7.905, 0.143], [9.231, 8.302, 9.686], [9.421, 5.427, 0.182], [4.508, 9.898, 4.399], [1.767, 3.543, 4.475], [4.296, 0.388, 1.862]], "Si": [[4.219, 6.112, 2.618], [4.165, 0.95, 5.002], [6.018, 8.366, 7.76], [3.543, 1.99, 7.595], [0.585, 2.492, 7.318], [5.388, 4.907, 4.996], [2.272, 7.621, 1.381], [4.395, 6.777, 9.938], [5.035, 3.035, 2.809], [5.83, 0.685, 1.49], [2.721, 4.309, 8.721], [1.631, 0.263, 9.072], [3.472, 8.666, 3.876], [10.221, 4.022, 10.27], [8.926, 9.229, 4.012], [7.849, 1.7, 3.664], [6.405, 2.257, 6.357], [2.37, 4.413, 5.733], [9.544, 3.993, 2.621], [6.643, 0.717, 8.921], [2.711, 0.174, 1.762], [9.346, 2.492, 5.511], [2.313, 2.116, 3.959], [5.018, 2.802, 10.2], [7.527, 3.529, 8.819], [10.206, 5.557, 6.715], [0.727, 1.612, 1.311], [0.342, 7.77, 9.2], [5.909, 7.649, 4.902], [9.331, 1.352, 9.701], [8.605, 7.948, 6.017], [9.806, 6.673, 1.432]], "Zr": [[1.224, 9.942, 6.347], [3.264, 6.938, 6.758], [8.17, 6.349, 3.641], [6.887, 5.379, 1.02], [8.043, 6.797, 8.921], [8.545, 9.421, 0.895], [0.815, 7.131, 4.211]]}}, "structure_relaxed_by_dft": {"cubic_cell_side_angstrom": 10.378, "positions_angstrom": {"N": [[7.507, 8.393, 4.634], [4.716, 7.5, 3.614], [5.058, 7.937, 6.38], [8.935, 3.05, 9.61], [2.354, 8.357, 5.197], [3.366, 5.887, 8.715], [9.702, 8.118, 2.933], [9.848, 9.037, 5.468], [9.738, 0.757, 0.884], [2.697, 0.591, 7.777], [7.86, 4.506, 2.508], [5.796, 7.361, 9.134], [0.771, 7.378, 0.534], [0.394, 1.482, 8.748], [6.538, 6.097, 4.926], [1.204, 9.039, 8.415], [3.878, 5.194, 5.732], [7.704, 1.688, 5.385], [4.995, 4.663, 3.294], [7.659, 8.039, 7.383], [2.511, 6.433, 2.615], [6.847, 2.217, 7.99], [4.024, 2.219, 3.881], [0.226, 3.295, 1.361], [2.264, 3.322, 7.148], [9.317, 6.432, 5.504], [10.12, 6.525, 8.135], [9.865, 3.763, 6.693], [4.858, 6.01, 1.018], [0.178, 1.423, 6.048], [2.479, 9.012, 2.451], [1.693, 1.31, 2.665], [1.965, 0.669, 0.318], [6.418, 1.891, 2.651], [8.04, 7.09, 1.244], [8.1, 0.23, 9.447], [3.887, 3.031, 8.955], [9.277, 2.752, 3.785], [4.809, 1.582, 6.426], [1.397, 5.76, 6.017], [10.137, 5.615, 2.834], [5.672, 1.249, 10.245]], "O": [[2.5, 0.921, 5.15], [5.83, 9.954, 8.07], [6.325, 3.816, 10.031], [1.242, 4.213, 9.413], [8.498, 0.21, 3.247], [6.663, 9.697, 1.47], [7.614, 4.988, 8.216], [6.158, 3.708, 5.725], [4.392, 3.103, 1.282], [3.325, 7.907, 0.15], [9.253, 8.341, 9.66], [9.42, 5.419, 0.182], [4.51, 9.88, 4.404], [1.767, 3.548, 4.459], [4.283, 0.392, 1.888]], "Si": [[4.198, 6.106, 2.615], [4.171, 0.946, 5.002], [6.013, 8.356, 7.749], [3.552, 1.998, 7.578], [0.583, 2.487, 7.318], [5.391, 4.901, 4.984], [2.258, 7.623, 1.387], [4.382, 6.783, 9.925], [5.03, 3.028, 2.798], [5.81, 0.663, 1.479], [2.723, 4.309, 8.703], [1.65, 0.252, 9.056], [3.464, 8.65, 3.874], [10.219, 4.018, 10.246], [8.919, 9.212, 3.996], [7.844, 1.699, 3.644], [6.412, 2.258, 6.356], [2.372, 4.415, 5.72], [9.544, 3.986, 2.609], [6.62, 0.716, 8.907], [2.705, 0.174, 1.762], [9.344, 2.487, 5.496], [2.317, 2.117, 3.955], [4.999, 2.784, 10.197], [7.519, 3.526, 8.834], [10.189, 5.551, 6.722], [0.731, 1.615, 1.308], [0.365, 7.767, 9.189], [5.902, 7.655, 4.878], [9.322, 1.346, 9.691], [8.596, 7.945, 6.029], [9.789, 6.667, 1.429]], "Zr": [[1.229, 9.934, 6.323], [3.283, 6.931, 6.767], [8.179, 6.35, 3.664], [6.829, 5.358, 1.067], [8.054, 6.809, 8.964], [8.524, 9.424, 0.893], [0.822, 7.1, 4.226]]}}, "run_times": ["melt and quench on the learned potential PET-MAD-S 1.6 (with VASP's single points, to correct its pressure), 6 runs (96 to 103 atoms): 3,158 to 8,153 s each on 4 vCPUs (AMD EPYC, Intel Xeon).", "r²SCAN+rVV10 relaxation in VASP, 6 runs (96 to 103 atoms): 211 to 403 s each on 16 vCPUs (AMD EPYC, Intel Xeon).", "r²SCAN response to a field in VASP, 4 runs (96 to 103 atoms): 657 to 2,074 s each on 16 vCPUs (AMD EPYC, Intel Xeon).", "r²SCAN+rVV10 force constants in VASP, 4 runs (96 to 103 atoms): 330 to 639 s each on 16 vCPUs (AMD EPYC, Intel Xeon).", "r²SCAN+rVV10 elastic constants in VASP, 6 runs (96 to 103 atoms): 476 to 1,659 s each on 16 vCPUs (AMD EPYC, Intel Xeon).", "HSE06 levels in VASP, 4 runs (96 to 103 atoms): 108 to 629 s each on 16 vCPUs (AMD EPYC, Intel Xeon).", "r²SCAN optical spectrum in VASP, 4 runs (96 to 103 atoms): 365 to 570 s each on 16 vCPUs (AMD EPYC, Intel Xeon)."]}